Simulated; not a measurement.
{"formula": "Nb12RhSn3", "space_group": "Pmmm", "property": "electric field gradients and quadrupole couplings", "method": {"name": "r²SCAN", "program": "dft", "known_error": "In our tests on 74 crystals, 83 quadrupole couplings of various elements lay typically 10% from the measured ones, and within 25% four times in five, though small ones can be far off."}, "notes": ["The gradients are for atoms at rest. Vzz is the tensor's principal value of largest size. A coupling is the size of eQVzz/h, for the isotope's tabulated quadrupole moment Q (Stone, IAEA, INDC(NDS)-0833, 2021). A site's number counts its element's sites in the structure's order.", "Spin–orbit coupling is left out, which can move the gradients at and beside Sn. In our tests it moved some heavy elements' by next to nothing, and Bi's in Bi₂Se₃ by over half."], "caution": "Some of these results are doubtful; see the notes after them.", "values": {"sites": {"Nb1": {"Vzz_1e21_V_per_m2": -5.27, "asymmetry": 0.14, "Vzz_axis": "along a", "isotope": "93Nb", "quadrupole_coupling_size_MHz": 40.8, "highest_NQR_line_MHz": 6.79}, "Nb2": {"Vzz_1e21_V_per_m2": 8.05, "asymmetry": 0.18, "Vzz_axis": "along b (towards a neighbouring Nb)", "isotope": "93Nb", "quadrupole_coupling_size_MHz": 62.3, "highest_NQR_line_MHz": 10.4}, "Nb3": {"Vzz_1e21_V_per_m2": 10.1, "asymmetry": 0.62, "Vzz_axis": "along c (towards a neighbouring Nb)", "isotope": "93Nb", "quadrupole_coupling_size_MHz": 77.8, "highest_NQR_line_MHz": 12.6}, "Nb4": {"Vzz_1e21_V_per_m2": 0.77, "asymmetry": 0.94, "Vzz_axis": "along c (towards a neighbouring Nb)", "isotope": "93Nb", "quadrupole_coupling_size_MHz": 5.99, "highest_NQR_line_MHz": 0.923}, "Nb5": {"Vzz_1e21_V_per_m2": 7.18, "asymmetry": 0.28, "Vzz_axis": "along a (towards a neighbouring Nb)", "isotope": "93Nb", "quadrupole_coupling_size_MHz": 55.6, "highest_NQR_line_MHz": 9.2}, "Rh": {"Vzz_1e21_V_per_m2": -1.23, "asymmetry": 0.54}, "Sn1": {"Vzz_1e21_V_per_m2": 2.65, "asymmetry": 0.26}, "Sn2": {"Vzz_1e21_V_per_m2": 0.73, "asymmetry": 0.12}}}, "structure": {"cell": {"a": 5.24, "b": 5.259, "c": 10.581}, "sites": [["Nb", "2m", 0, 0.2565, 0], ["Nb", "2n", 0, 0.2425, 0.5], ["Nb", "2s", 0.5, 0, 0.116], ["Nb", "2s", 0.5, 0, 0.3699], ["Nb", "4x", 0.2533, 0.5, 0.2434], ["Rh", "1f", 0.5, 0.5, 0], ["Sn", "1h", 0.5, 0.5, 0.5], ["Sn", "2q", 0, 0, 0.2505]], "relaxed_in": "r²SCAN", "starting_structure": "a calculated one from the Alexandria database"}, "ground_state": {"method": "r²SCAN", "program": "dft", "energy_above_hull_meV_per_atom": 12, "magnetic_order": "none"}, "notes_on_the_results": {"notes": ["By Löwdin's projections, Nb2's d orbitals hold 4.41 electrons, and dxy + dx²−y² − (dxz + dyz)/2 − dz² is −0.11, with z along the axis of Vzz; Nb3's d orbitals hold 4.36 electrons, and dxy + dx²−y² − (dxz + dyz)/2 − dz² is −0.30, with z along the axis of Vzz; Nb5's d orbitals hold 4.37 electrons, and dxy + dx²−y² − (dxz + dyz)/2 − dz² is −0.15, with z along the axis of Vzz. These counts move charge from anions to cations, so they compare only between sites with like neighbours, and to about 0.03 electron. A positive imbalance makes Vzz more positive, but uneven p orbitals, which aren't counted, often outweigh it.", "At Rh, Sn1 and Sn2, a coarser mesh of k-points may change the gradient by up to a quarter, or by 0.04 × 10²¹ V/m² where it is small.", "Where the asymmetry is near 1, Vzz's sign and axis say little."]}, "run_times": {"this_property": ["r²SCAN single point with electric field gradients, 2 runs (16 atoms): 15 s (294 k-points) and 21 s (648 k-points) on 16 vCPUs (AMD EPYC).", "r²SCAN single point (16 atoms, 294 k-points): 19 s on 16 vCPUs (AMD EPYC).", "Together these used 15 vCPU-minutes."]}}